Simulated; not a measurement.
{"formula": "Sc4RhPt2Ag", "space_group": "R-3m", "property": "electric field gradients and quadrupole couplings", "method": {"name": "r²SCAN", "program": "dft", "known_error": "These runs use's own PAW data, which differ from the ground state's."}, "notes": ["The gradients are for atoms at rest. Vzz is the tensor's principal value of largest size. A coupling is the size of eQVzz/h, for the isotope's tabulated quadrupole moment Q (Stone, IAEA, INDC(NDS)-0833, 2021). A site's number counts its element's sites in the structure's order.", "Spin–orbit coupling is left out, which can move the gradients at and beside Pt. In our tests it moved some heavy elements' by next to nothing, and Bi's in Bi₂Se₃ by over half.", "We haven't compared a gradient at Pt with measurement, so the known error doesn't cover it."], "caution": "Some of these results are doubtful; see the notes after them.", "structure": {"cell": {"a": 4.652, "c": 22.881}, "sites": [["Sc", "6c", 0, 0, 0.1211], ["Sc", "6c", 0, 0, 0.3721], ["Rh", "3a", 0, 0, 0], ["Pt", "6c", 0, 0, 0.2503], ["Ag", "3b", 0, 0, 0.5]], "relaxed_in": "r²SCAN", "starting_structure": "a calculated one from the Alexandria database"}, "values": {"sites": {"Sc1": {"Vzz_1e21_V_per_m2": -0.65, "asymmetry": 0.0, "isotope": "45Sc", "quadrupole_coupling_size_MHz": 3.48, "highest_NQR_line_MHz": 0.746}, "Sc2": {"Vzz_1e21_V_per_m2": 0.77, "asymmetry": 0.0, "isotope": "45Sc", "quadrupole_coupling_size_MHz": 4.1, "highest_NQR_line_MHz": 0.878}, "Rh": {"Vzz_1e21_V_per_m2": 1.41, "asymmetry": 0.0}, "Pt": {"Vzz_1e21_V_per_m2": -1.65, "asymmetry": 0.0, "Vzz_axis": "along c (towards a neighbouring Sc)"}, "Ag": {"Vzz_1e21_V_per_m2": -0.66, "asymmetry": 0.0}}}, "ground_state": {"method": "r²SCAN", "program": "dft", "energy_above_hull_meV_per_atom": 11, "magnetic_order": "none"}, "notes_on_the_results": {"notes": ["By Löwdin's projections in the DFT code, Pt's d orbitals hold 9.02 electrons, and dxy + dx²−y² − (dxz + dyz)/2 − dz² is 0.00, with z along the axis of Vzz. These counts move charge from anions to cations, so they compare only between sites with like neighbours, and to about 0.03 electron. A positive imbalance makes Vzz more positive, but uneven p orbitals, which aren't counted, often outweigh it.", "The gradient at Pt is what is left of large parts that cancel.", "At Sc1, Sc2, Rh and Ag, a coarser mesh of k-points may change the gradient by up to a quarter, or by 0.04 × 10²¹ V/m² where it is small."]}, "run_times": {"this_property": ["r²SCAN single point with electric field gradients (8 atoms, 2,916 k-points): 2.6 min on 4 vCPUs (Intel Xeon).", "r²SCAN single point with electric field gradients on a coarser k-mesh as a check (8 atoms, 1,372 k-points): 45 s on 4 vCPUs (Intel Xeon).", "r²SCAN single point (8 atoms, 784 k-points): 22 s on 4 vCPUs (AMD EPYC).", "Together these used 15 vCPU-minutes."]}}